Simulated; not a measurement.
{"formula": "NH4Fe(SO4)2", "space_group": "R3", "property": "electric field gradients and quadrupole couplings", "method": {"name": "r²SCAN+U+rVV10 (U = 2.5 eV on Fe)", "program": "dft", "known_error": "In our tests on 74 crystals, none a known magnet or with a U, 83 quadrupole couplings lay typically 10% from the measured ones, but small ones can be far off, and in four salts with nearly degenerate d orbitals Fe's Mössbauer splittings were mostly 1.6 to 3 times too large."}, "notes": ["The gradients are for atoms at rest. Vzz is the tensor's principal value of largest size. A coupling is the size of eQVzz/h, for the isotope's tabulated quadrupole moment Q (Stone, IAEA, INDC(NDS)-0833, 2021). A site's number counts its element's sites in the structure's order.", "The gradients are those of the magnetic state, whose order, uneven filling of the orbitals or slight distortion can give a site a gradient or an asymmetry that the structure's symmetry forbids. Where it makes a site's atoms differ, the largest is given. An NQR line leaves out the hyperfine field of that order, which would split it.", "Our tests had no ²H, and no ¹⁴N in a molecule. Where water or a CH₃, NH₃ or NH₄ group turns, a measured coupling is an average, and can be far smaller.", "The remaining notes are on the crystal's structure and ground state.", "In our tests on oxides, the gap in r²SCAN with a U missed measured ones by 0.5 eV on average, and was about as often too wide as too narrow.", "r²SCAN+U+rVV10 can choose the wrong magnetic order, or give one to a crystal that really has none."], "values": {"sites": {"N": {"Vzz_1e21_V_per_m2": 0.69, "asymmetry": 0.0, "Vzz_axis": "along c (towards a neighbouring H)", "isotope": "14N", "quadrupole_coupling_size_MHz": 0.343, "highest_NQR_line_MHz": 0.257}, "H1": {"Vzz_1e21_V_per_m2": 3.22, "asymmetry": 0.0, "isotope": "2H", "quadrupole_coupling_size_MHz": 0.223, "highest_NQR_line_MHz": 0.167}, "H2": {"Vzz_1e21_V_per_m2": 2.9, "asymmetry": 0.03, "isotope": "2H", "quadrupole_coupling_size_MHz": 0.201, "highest_NQR_line_MHz": 0.152}, "Fe": {"Vzz_1e21_V_per_m2": -0.43, "asymmetry": 0.15}, "S1": {"Vzz_1e21_V_per_m2": -2.22, "asymmetry": 0.01, "isotope": "33S", "quadrupole_coupling_size_MHz": 3.72, "highest_NQR_line_MHz": 1.86}, "S2": {"Vzz_1e21_V_per_m2": -3.66, "asymmetry": 0.0, "isotope": "33S", "quadrupole_coupling_size_MHz": 6.14, "highest_NQR_line_MHz": 3.07}, "O1": {"Vzz_1e21_V_per_m2": 12.8, "asymmetry": 0.0, "isotope": "17O", "quadrupole_coupling_size_MHz": 7.94, "highest_NQR_line_MHz": 2.38}, "O2": {"Vzz_1e21_V_per_m2": 12.4, "asymmetry": 0.0, "isotope": "17O", "quadrupole_coupling_size_MHz": 7.67, "highest_NQR_line_MHz": 2.3}, "O3": {"Vzz_1e21_V_per_m2": 14.2, "asymmetry": 0.21, "isotope": "17O", "quadrupole_coupling_size_MHz": 8.78, "highest_NQR_line_MHz": 2.61}, "O4": {"Vzz_1e21_V_per_m2": 14.2, "asymmetry": 0.24, "isotope": "17O", "quadrupole_coupling_size_MHz": 8.79, "highest_NQR_line_MHz": 2.61}}}, "structure": {"cell": {"a": 4.807, "c": 23.637}, "sites": [["N", "3a", 0, 0, 0], ["H", "3a", 0, 0, 0.0432], ["H", "9b", 0.0992, 0.5496, 0.6529], ["Fe", "3a", 0, 0, 0.4927], ["S", "3a", 0, 0, 0.2303], ["S", "3a", 0, 0, 0.7545], ["O", "3a", 0, 0, 0.2922], ["O", "3a", 0, 0, 0.6935], ["O", "9b", 0.0282, 0.6364, 0.8762], ["O", "9b", 0.0566, 0.3629, 0.4432]], "relaxed_in": "r²SCAN+U+rVV10 (U = 2.5 eV on Fe)", "starting_structure": "a calculated one from the Materials Project"}, "ground_state": {"method": "r²SCAN+U+rVV10", "program": "dft", "energy_above_hull_meV_per_atom": 0, "magnetic_order": "antiferromagnetic"}, "notes_on_the_results": {"notes": ["By Löwdin's projections, N's p orbital along the axis of Vzz holds 1.40 electrons, and the two across it 1.41 each on average. These counts move charge from anions to cations, so they compare only between sites with like neighbours, and to about 0.03 electron. In our tests an imbalance of under 0.2 electron followed the gradient poorly."]}, "run_times": {"this_property": ["r²SCAN+U+rVV10 single point with electric field gradients (32 atoms, 128 k-points, spin-polarised): 77 s on 16 vCPUs (Intel Xeon).", "r²SCAN+U+rVV10 single point (32 atoms, 128 k-points, spin-polarised): 97 s on 16 vCPUs (Intel Xeon).", "Together these used 46 vCPU-minutes."]}}